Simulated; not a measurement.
{"formula": "Sc2Au4ZnAl", "space_group": "R-3m", "property": "relaxed structure and formation energy", "method": {"name": "r²SCAN", "program": "our DFT code", "known_error": "On alloys and other crystals with few anions or none in our tests, it missed measured formation enthalpies by 0.05 eV per atom and volumes by 1.5% on average. Its competing phases and elements may have used one too. Put on one zero, their energies agreed within 0.13 meV per atom in nine of ten, but about one magnetic run in fifty ended in another state."}, "notes": ["A learned potential took the relaxation's first steps, and DFT finished it. No distortion of lower symmetry was looked for, except any that an order of spins or orbitals brings, so the crystal may be unstable against one.", "The values with spin–orbit coupling rest on a further run, with no atom moved. All the others leave it out. In our tests on six compounds, our DFT code and VASP differed by 0.01 eV per atom on average in the coupling's effect on the formation energy.", "The hull is built from a list of measured and predicted phases of these elements, in the same method. Most of those were relaxed by a learned potential and then loosely by DFT, which in a few left the potential's cell as it was.", "In our tests the cohesive energies of 22 transition metals missed by 0.4 eV per atom on average, and a compound carries its elements' errors in proportion.", "The states at the Fermi level are averaged over about 0.1 eV.", "A label such as Au1 counts that element's sites, in the structure's order.", "The formation energy is relative to hcp Sc (ferromagnetic in r²SCAN, unlike the real metal; the moments lower that metal by about 40 meV per Sc atom), fcc Au, hcp Zn and fcc Al.", "Our list of phases has no other structure of this formula, so none was compared."], "structure": {"cell": {"a": 4.621, "c": 22.685}, "sites": [["Sc", "6c", 0, 0, 0.2522], ["Au", "6c", 0, 0, 0.1276], ["Au", "6c", 0, 0, 0.3776], ["Zn", "3a", 0, 0, 0], ["Al", "3b", 0, 0, 0.5]], "relaxed_in": "r²SCAN", "before_relaxation": {"source": "a calculated one from the Alexandria database", "space_group": "R-3m", "cell": {"a": 4.668, "c": 22.791}, "sites": [["Sc", "6c", 0, 0, 0.252], ["Au", "6c", 0, 0, 0.1272], ["Au", "6c", 0, 0, 0.3777], ["Zn", "3a", 0, 0, 0], ["Al", "3b", 0, 0, 0.5]]}}, "values": {"formation_energy_eV_per_atom": -0.688, "energy_above_hull_meV_per_atom": 30, "cohesive_energy_eV_per_atom": 4.04, "band_gap_eV": 0.0, "states_at_fermi_level_per_eV_per_atom": 0.45, "unenhanced_sommerfeld_coefficient_mJ_per_K2_per_mol_of_atoms": 1.05, "density_g_per_cm3": 11.52, "volume_Å3_per_atom": 17.48, "magnetic_order": "none", "formation_energy_with_spin_orbit_eV_per_atom": -0.708, "band_gap_with_spin_orbit_eV": 0.0, "states_at_fermi_level_with_spin_orbit_per_eV_per_atom": 0.43, "dimensions_of_bonding": 3, "is_polar": false, "nearest_neighbours_Å": {"Au–Al": 2.78, "Sc–Au": 2.8, "Au–Zn": 2.85}, "neighbours": {"Sc": "8 Au at 2.80 to 2.87 Å, 3 Zn at 3.24 Å and 3 Al at 3.30 Å", "Au1": "3 Al at 2.81 Å, 4 Sc (1 at 2.83 and 3 at 2.87 Å), 1 Zn at 2.89 Å and 6 Au (3 at 3.20 and 3 at 3.27 Å)", "Au2": "1 Al at 2.78 Å, 4 Sc (3 at 2.80 and 1 at 2.85 Å), 3 Zn at 2.85 Å and 6 Au (3 at 3.27 and 3 at 3.34 Å)", "Zn": "8 Au (6 at 2.85 and 2 at 2.89 Å) and 6 Sc at 3.24 Å", "Al": "8 Au (2 at 2.78 and 6 at 2.81 Å) and 6 Sc at 3.30 Å"}, "lowest_mixture_of_other_formulas": [{"formula": "ScAu2", "space_group": "I4/mmm", "share_of_atoms": 0.64, "formation_energy_eV_per_atom": -0.874, "structure_is_from": "the Materials Project"}, {"formula": "AuAl2", "space_group": "Fm-3m", "share_of_atoms": 0.154, "formation_energy_eV_per_atom": -0.483, "structure_is_from": "the Materials Project"}, {"formula": "Sc2Zn17", "space_group": "R-3m", "share_of_atoms": 0.14, "formation_energy_eV_per_atom": -0.212, "structure_is_by_analogy": true}, {"formula": "ScAuAl", "space_group": "P-62c", "share_of_atoms": 0.066, "formation_energy_eV_per_atom": -0.824, "structure_is_from": "the Materials Project"}], "energy_above_that_mixture_meV_per_atom": 30}, "notes_on_the_results": {"notes": ["No lower state came from starting with parallel or opposed spins."]}, "run_times": {"relaxation_and_ground_state": ["The learned potential PET-MAD, first guess at the structure, which DFT may not use (8 atoms): 12 s on 4 vCPUs (Intel Xeon).", "Our DFT code, r²SCAN single point, 9 runs: from 9 s (8 atoms, 64 k-points, spin-polarised) to 22 s (16 atoms, 128 k-points, spin-polarised, light settings) on 4 vCPUs (AMD EPYC), summing to 2.2 min.", "Our DFT code, r²SCAN single point, 2 runs (16 atoms, 128 k-points, spin-polarised, light settings): 14 to 16 s each on 16 vCPUs (AMD EPYC).", "Our DFT code, r²SCAN relaxation (8 atoms, 256 k-points, 4 steps): 14 s on 4 vCPUs (AMD EPYC).", "Our DFT code, r²SCAN single point with band energies (8 atoms, 392 k-points, bands at 154 k-points): 20 s on 4 vCPUs (AMD EPYC).", "Our DFT code, r²SCAN single point with density of states (8 atoms, 196 k-points, 1,568-point k-mesh for the density of states): 22 s on 4 vCPUs (AMD EPYC).", "Our DFT code, r²SCAN+SOC single point with density of states (8 atoms, 196 k-points, 1,568-point k-mesh for the density of states): 22 s on 16 vCPUs (AMD EPYC).", "Together these used 27 vCPU-minutes."]}}